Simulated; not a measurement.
{"formula": "Co3B7O13Cl", "space_group": "R3c", "property": "surface energy and band edges", "of": {"face": "(1 0 -1 1)", "terminations": ["B4O3Cl, with O at 0.30 Å beneath it as cut", "3 O, with 2 Co at 0.25 Å beneath it as cut"]}, "method": {"name": "r²SCAN+U (U = 2.3 eV on Co) on a slab", "program": "dft"}, "notes": ["The cut breaks 6.3 B–O (1.45 to 1.55 Å), 4.7 Co–O (2.06 to 2.08 Å) and 3.1 Co–Cl (2.52 Å) bonds per nm², for the two new faces together.", "The slab's two sides differ, so its energy and stress are their means, and any pair of numbers is in the order of the terminations.", "With a U, the d or f electrons at a face may have several states, and no other was sought.", "The slab is bare and stoichiometric. A learned potential (PET-OMat) chose its cut.", "The remaining notes are on the crystal's structure and ground state.", "In our tests on oxides, the gap in r²SCAN with a U missed measured ones by 0.5 eV on average, and was about as often too wide as too narrow.", "r²SCAN+U can choose the wrong magnetic order, or give one to a crystal that really has none."], "caution": "Some of these results are doubtful; see the notes after them.", "values": {"mean_surface_energy_J_per_m2": null, "ionisation_energy_eV": null, "electron_affinity_eV": null}, "structure": {"cell": {"a": 8.546, "c": 21.026}, "sites": [["Co", "18b", 0.0384, 0.5177, 0], ["B", "6a", 0, 0, 0.1085], ["B", "18b", 0.0037, 0.5017, 0.2564], ["B", "18b", 0.1019, 0.2043, 0.4783], ["O", "6a", 0, 0, 0.4956], ["O", "18b", 0.0002, 0.1601, 0.6115], ["O", "18b", 0.0229, 0.2212, 0.9191], ["O", "18b", 0.0259, 0.4377, 0.6949], ["O", "18b", 0.0709, 0.3759, 0.1372], ["Cl", "6a", 0, 0, 0.2736]], "relaxed_in": "r²SCAN+U (U = 2.3 eV on Co)", "starting_structure": "a calculated one from the Materials Project", "slab": {"atoms": 144, "thickness_A": 20.9, "surface_cell": {"a": 8.55, "b": 8.57, "gamma": 119.9}}}, "ground_state": {"method": "r²SCAN+U", "program": "dft", "energy_above_hull_meV_per_atom": 0, "magnetic_order": "antiferromagnetic"}, "notes_on_the_results": {"notes": ["As cut, the slab has an electric field inside, from a polar cut or from charge that passes between its sides, and it wasn't relaxed. Another termination of this face needn't have one. Such a field tilts a slab's levels, and makes its energy depend on its thickness. So its figures are unreliable, and none is given as a value."], "on_the_method": {"known_error": "None applies, since it gives no value."}}, "run_times": {"this_property": ["The learned potential PET-OMat, first guess at the structure, which DFT may not use (48 atoms): 14 s on 4 vCPUs (Intel Xeon).", "The learned potential PET-OMat, screening and relaxations of candidate slabs, 8 runs: from 10 s (at most 96 atoms) to 17 min (at most 200 atoms, 9 faces) on 16 vCPUs, summing to 38 min.", "r²SCAN+U single point, 21 runs (spin-polarised): from 60 s (48 atoms, 36 k-points) to 97 min (144 atoms, 49 k-points, cell with vacuum) on 16 vCPUs (Intel Xeon), summing to 8.1 h.", "r²SCAN+U single point, 5 runs (spin-polarised, cell with vacuum): from 53 min (240 atoms, 28 k-points) to 4.4 h (240 atoms, 35 k-points) on 32 vCPUs (Intel Xeon), summing to 9.2 h.", "r²SCAN+U relaxation in a fixed cell, 3 runs (spin-polarised): from 2.5 min (48 atoms, 36 k-points, 6 steps) to 41 min (240 atoms, 4 k-points, cell with vacuum, 14 steps) on 16 vCPUs (Intel Xeon), summing to 64 min.", "r²SCAN+U single point with band energies, 2 runs (spin-polarised): 39 s (48 atoms, 16 k-points, bands at 1 k-point) and 22 min (240 atoms, 6 k-points, bands at 17 k-points, cell with vacuum) on 16 vCPUs (Intel Xeon).", "HSE06 single point (48 atoms, 16 k-points, spin-polarised): 6.1 min on 16 vCPUs (Intel Xeon).", "HSE06 single point, with its SCF unconverged (144 atoms, 2 k-points, spin-polarised, cell with vacuum): 44 min on 32 vCPUs (Intel Xeon).", "HSE06 single point (144 atoms, 2 k-points, spin-polarised, cell with vacuum): 9.4 h on 32 vCPUs (Intel Xeon).", "Together these used 784 vCPU-hours.", "These runs were for 7 cuts of its faces together."]}}